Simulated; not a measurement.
{"formula": "Sm2TiO5", "space_group": "Pnma", "property": "band gap under pressure", "method": {"name": "r²SCAN, from cells of slightly less and more volume with the shape and atoms relaxed, at 0 K", "program": "our DFT code", "known_error": "In our tests of r²SCAN on nine mostly stiff crystals without moments, the gap's dE/d ln V was on average 1.0 eV from the measured one and its dE/dP 7 meV per GPa, though a soft crystal's error per GPa can be many times that; none of those tests used our PAW files with 4f in the core."}, "notes": ["With 4f held in the core, the band edges are those of the other electrons, and the real crystal may have a 4f level between them.", "The remaining notes are on the crystal's structure and ground state.", "Sm is calculated as trivalent, with its 4f electrons held in the core, so their moment and levels are left out. Its PAW file is pslibrary's, regenerated with an added f projector that was set by agreement with VASP.", "Sm's empty 4f level may really lie below the conduction band, and narrow the gap.", "The gap in r²SCAN is usually too narrow, unless a real 4f level lies inside it."], "caution": "The crystal's structure or ground state is in some doubt; see the notes after the results.", "values": {"gap_slope_with_pressure_meV_per_GPa": 11.1, "gap_slope_with_log_volume_eV": -1.57, "least_direct_gap_slope_with_log_volume_eV": -1.52, "hydrostatic_bulk_modulus_GPa": 141}, "structure": {"cell": {"a": 10.581, "b": 3.78, "c": 11.397}, "sites": [["Sm", "4c", 0.1096, 0.25, 0.2215], ["Sm", "4c", 0.1375, 0.25, 0.5557], ["Ti", "4c", 0.1789, 0.25, 0.8778], ["O", "4c", 0.0156, 0.25, 0.8434], ["O", "4c", 0.2232, 0.25, 0.0384], ["O", "4c", 0.2621, 0.25, 0.7298], ["O", "4c", 0.2646, 0.25, 0.3805], ["O", "4c", 0.4921, 0.25, 0.1044]], "relaxed_in": "r²SCAN", "starting_structure": "a calculated one from the Materials Project"}, "ground_state": {"method": "r²SCAN", "program": "our DFT code", "energy_above_hull_meV_per_atom": 0, "band_gap_eV": 3.88, "magnetic_order_without_4f_moments": "none"}, "notes_on_the_results": {"notes": ["With 2% less and more volume (steps of 0.02 in ln V), and the shape and atoms relaxed, the pressure changes by +2.95 and −2.71 GPa, which is a bulk modulus of 141 GPa. Each 1% of volume changes a by 0.44%, b by 0.28% and c by 0.28%.", "The r²SCAN gap changes by +33 meV when squeezed and by −30 meV when stretched, so dE/d ln V is −1.57 eV and dE/dP is 11.1 meV per GPa.", "The least direct gap changes by +31 meV when squeezed and by −30 meV when stretched, so its dE/d ln V is −1.52 eV and its dE/dP is 10.8 meV per GPa.", "The remaining notes are on the crystal's structure and ground state.", "Learned potentials relaxed some other structures of this formula and put them higher, and DFT didn't calculate them, so one may still be lower."]}, "run_times": {"this_property": ["Our DFT code, r²SCAN relaxation in a fixed cell, 6 runs (32 atoms, 90 k-points): from 27 s (4 steps) to 46 s (6 steps) on 16 vCPUs (AMD EPYC), summing to 3.5 min.", "Our DFT code, r²SCAN single point with band energies, 3 runs (32 atoms): from 9 s (20 k-points, bands at 26 k-points) to 11 s (20 k-points, bands at 25 k-points) on 16 vCPUs (AMD EPYC), summing to 30 s.", "Together these used 65 vCPU-minutes."]}}